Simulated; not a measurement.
{"formula": "SrRhPdBi2", "space_group": "P2_1/m", "property": "surface energy and work function", "of": {"face": "(1 0 0)", "termination": "Bi, with SrPdBi at 0.21 Å beneath it as cut"}, "method": {"name": "r²SCAN+rVV10 on a slab", "program": "dft", "known_error": "In our r²SCAN tests, work functions were 0.2 eV too low on average and up to 0.7 (37 faces of 16 crystals), and five elements' mean surface energies within 21% of measurement; compounds' are untested."}, "notes": ["The surface stress is rough: in our test on one face of a metal, it went from 0.8 to 1.9 N/m with the mesh and the thickness.", "The cut breaks 11.8 Sr–Bi (3.57 to 3.72 Å), 7.9 Sr–Pd (3.62 Å), 3.9 Bi–Bi (3.38 Å), 3.9 Pd–Bi (2.82 Å), 3.9 Rh–Bi (2.76 Å) and 3.9 Sr–Rh (3.84 Å) bonds per nm², for the two new faces together.", "The slab is bare and stoichiometric. A learned potential (PET-OMat) chose its cut and starting positions, from which r²SCAN+rVV10 relaxed it, with its middle held. A reconstruction may have been missed, and no other thickness was tried.", "The values leave out spin–orbit coupling."], "structure": {"cell": {"a": 4.847, "b": 4.697, "c": 10.801, "beta": 92.15}, "sites": [["Sr", "2e", 0.2371, 0.25, 0.2377], ["Rh", "2e", 0.8091, 0.25, 1.0014], ["Pd", "2e", 0.26, 0.25, 0.6358], ["Bi", "2e", 0.2913, 0.25, 0.8866], ["Bi", "2e", 0.7503, 0.25, 0.5031]], "relaxed_in": "r²SCAN+rVV10", "starting_structure": "a calculated one, made by putting other elements into a structure from the Materials Project or the Crystallography Open Database and relaxing it with the learned potential PET-OMat", "slab": {"atoms": 30, "thickness_A": 14.5, "surface_cell": {"a": 4.7, "b": 10.8, "gamma": 90.0}}}, "values": {"surface_energy_J_per_m2": 0.81, "work_function_eV": 3.93, "tensile_surface_stress_averaged_over_directions_N_per_m": 1.3, "outer_atoms_move_out_from_slab_middle_A": {"Bi": 0.09}}, "ground_state": {"method": "r²SCAN+rVV10", "program": "dft", "energy_above_hull_meV_per_atom": 27, "magnetic_order": "none"}, "run_times": {"this_property": ["The learned potential PET-OMat, first guess at the structure, which DFT may not use (10 atoms): 11 s on 4 vCPUs (AMD EPYC).", "The learned potential PET-OMat, screening and relaxations of candidate slabs, 3 runs (at most 112 atoms): from 52 s (1 face) to 5.2 min (15 faces) on 16 vCPUs, summing to 7.1 min.", "r²SCAN+rVV10 relaxation in a fixed cell, 4 runs (cell with vacuum): from 34 s (10 atoms, 64 k-points, 4 steps) to 3.4 min (30 atoms, 32 k-points, 6 steps) on 16 vCPUs (Intel Xeon), summing to 6.2 min.", "r²SCAN+rVV10 single point, 8 runs: from 17 s (10 atoms, 840 k-points) to 2.0 min (20 atoms, 504 k-points) on 16 vCPUs, summing to 7.5 min.", "Together these used 5.6 vCPU-hours.", "These runs were for 4 cuts of its faces together."]}}